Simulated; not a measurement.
{"formula": "NiInTe2", "space_group": "I-42d", "property": "orbital make-up of the electronic states", "method": {"name": "r²SCAN+rVV10, with Löwdin's projections of the states", "program": "our DFT code", "known_error": "In our tests on 61 crystals, our DFT code and VASP agreed within 0.05 eV on a centre and 1 point on a share nine times in ten, but another choice of orbitals often changes a share by 10 to 60% of itself, and typically moves a centre by 0.1 eV, or by 0.3 for an early metal's d and 0.7 for a metal's p."}, "notes": ["Our DFT code projects the states on free atoms' orbitals, made orthogonal by Löwdin's method, and our own script averages over energy, so counts and shares are approximate.", "A shell's centre is the mean energy of the middle 80% of its filled states, over all its element's atoms, and its marks are the means around their 10% and 90% points. Its count includes its share of the bonds, so a formally empty shell has one too.", "Energies are from the Fermi level, and states are counted down to −12 eV, or −17 for In 5s, In 5p, Te 5s and Te 5p. A shell may have gaps between its marks, so its centre is a mean and needn't be a level. Weight in a distant band can pull a mark far out, and the centre too.", "Densities of states are of both spins, and are converged to about 5%, except beside narrow peaks and in dips. Those at the Fermi level are averaged over about 0.1 eV, so beside a steep edge they take in its tail.", "The rest of the states lies in shells that aren't named, such as most elements' outer s, or in no orbital, as between the atoms. Most metals' empty p shells aren't projected on, so their neighbours' counts and shares take in part of that weight.", "These states are calculated without spin–orbit coupling, which would split In 5p and Te 5p."], "caution": "The crystal's structure or ground state is in some doubt; see the notes after the results.", "structure": {"cell": {"a": 6.157, "c": 12.063}, "sites": [["Ni", "4a", 0, 0, 0], ["In", "4b", 0, 0, 0.5], ["Te", "8d", 0.1989, 0.25, 0.125]], "relaxed_in": "r²SCAN+rVV10", "starting_structure": "a calculated one from the Alexandria database"}, "values": {"filled_shells": {"Ni 3d": {"electrons_per_atom": 8.9, "centre_eV": -1.55, "lower_mark_eV": -3.4, "upper_mark_eV": -0.5}, "In 5s": {"electrons_per_atom": 1.2, "centre_eV": -5.97, "lower_mark_eV": -10.6, "upper_mark_eV": -1.6}, "In 5p": {"electrons_per_atom": 1.7, "centre_eV": null, "lower_mark_eV": null, "upper_mark_eV": -1.0}, "Te 5s": {"electrons_per_atom": 1.7, "centre_eV": -11.91, "lower_mark_eV": -12.6, "upper_mark_eV": -8.7}, "Te 5p": {"electrons_per_atom": 4.3, "centre_eV": -3.64, "lower_mark_eV": -5.9, "upper_mark_eV": -1.4}}, "states_at_the_fermi_level_per_eV_per_atom": 0.53, "mean_states_per_eV_per_atom_in_ranges_from_the_fermi_level": {"−1.5 to 0 eV": 1.16, "−0.3 to 0 eV": 0.73, "0 to 0.3 eV": 0.52, "0 to 1.5 eV": 0.28}, "shares_at_the_fermi_level_percent": {"Ni 3d": 54, "Te 5p": 31, "In 5p": 6, "Te 5s": 2, "In 5s": 2, "the rest": 5}, "states_at_the_fermi_level_per_eV_per_atom_of_its_element": {"Ni 3d": 1.15, "In 5s": 0.032, "In 5p": 0.13, "Te 5s": 0.023, "Te 5p": 0.33}}, "ground_state": {"method": "r²SCAN+rVV10", "program": "our DFT code", "energy_above_hull_meV_per_atom": 98, "magnetic_order": "ferromagnetic"}, "notes_on_the_results": {"notes": ["Part of In 5p lies far down, among the s bands, which pull its lower mark down to −12.0 eV, and can pull its centre too, which comes out at −4.89 eV, so neither is given as a value.", "Within 1.5 eV of the Fermi level the density of states, per eV and atom and averaged over about 0.1 eV, is highest (2.22) at −1.30 eV. It stays above half of that from −1.83 to −1.02 eV, which reaches beyond those 1.5 eV. Within 1.5 eV of the Fermi level it is lowest (0.056) at +0.90 eV.", "The remaining notes are on the crystal's structure and ground state.", "DFT often gives a metal weak moments that the real one lacks, so this one's may not be real."]}, "run_times": {"this_property": ["Our DFT code, r²SCAN+rVV10 single point with density of states (8 atoms, 7×7×7 k-mesh, 12×12×12 k-mesh for the density of states, spin-polarised): 86 s on 16 vCPUs (AMD EPYC)."]}}